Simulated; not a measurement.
{"material": "Pnma CaZrO₃(010) on Fm-3m Al(100)", "what": "A dielectric film's permittivity, and the inverse capacitance of its ideal interface, calculated in r²SCAN+rVV10", "check_against_measurements": "The interface capacitance from this method failed its check against measurements, so it is only an ideal, abrupt interface's and shouldn't be taken for a real device's. On six measured capacitors it did worse than guessing, being about 60 m²/F too low for two of amorphous Al₂O₃, for which sapphire stood in, and from 7 too low to 9 too high for the others. The permittivities were far better than guessing, but also missed the bars that were set beforehand: the static one through a few crystals with soft modes, and the electronic one narrowly.", "cell": {"method": "Both lattices are from r²SCAN+rVV10 in VASP, and the electrode is strained to fit the film. This is the pair's smallest fit, whose faces needn't be those that would grow. The learned potential PET-MAD, with D3's dispersion, relaxed 32 placings and chose the endings and how the two lie. r²SCAN+rVV10 in our DFT code then relaxed the stack to 0.01 eV/Å, within any symmetry that it nearly had, and with the electrode's last 3 Å held where that potential left it. The DFT runs have no spin. It wasn't searched for unstable modes, and nothing tests whether the two would react.", "film": {"bulk_lattice_lengths_A": [5.766, 7.999, 5.572], "atoms": 70, "thickness_between_outer_atoms_A": 26.4, "plane_at_the_interface_before_relaxing": "2 Zr and 2 O"}, "electrode": {"bulk_lattice_lengths_A": [3.978, 3.978, 3.978], "atoms": 20, "thickness_between_outer_atoms_A": 8.3, "plane_at_the_interface_before_relaxing": "4 Al", "strain_in_the_plane": "+2.5% and −0.9%"}, "shortest_distance_across": "1.85 Å, from the electrode's Al to the film's O"}, "definitions": "The permittivity is along the film's normal. For a film of thickness t, 1/C per area is t/(ε ε₀) plus this one interface's inverse capacitance, and a capacitor's other interface adds its own. t counts from where the film would begin if all its atoms had the density of its middle, and each Å by which that plane is moved into the film adds 11.29/ε m²/F. A negative value only means that the film acts thinner than t. The added oxide thickness is the same quantity in Å of SiO₂. The electrode's imperfect screening is included. A small part of that, the Fermi level's rise within its bands, was worked out from its levels outside the program. Here t counts from 1.10 Å above the electrode's highest atom. Our DFT code's own output counts t from the input's dielectric_boundary, midway between the two sides, and lacks that small part, so it prints another value.", "with_relaxed_ions": {"method": "r²SCAN+rVV10, on 5×5 k-points with 0.15 eV of Gaussian smearing. A charged sheet over the film draws in 3×10¹² electrons per cm², and the values come from a straight line through the potential's change in the film. The ions relax in its field, at 0 K, with the film free along its normal and in shear but clamped in its plane. Constant forces cancel those that the first relaxation left.", "program": "Our DFT code (PAW, 500 eV)", "known_error": "The permittivity was a median of 4% from measurements at room temperature, on 39 crystals, but four of the five measured above 30 came out 18 to 110% too high. The inverse capacitance failed its check, and in trials on about 40 stacks a thicker film, a tighter relaxation or an electrode's finer k-mesh moved it by up to 0.8 m²/F, but for one that then fell into another structure.", "warnings": ["Some of these results are doubtful; see the notes after them."], "errors_from_the_lines_bend_and_any_leak_alone": {"permittivity": 0.7, "inverse_capacitance_m2_per_F": 0.05}, "static_permittivity": 47.2, "inverse_interface_capacitance_m2_per_F": -1.4, "added_oxide_thickness_A": -0.5, "notes_on_the_results": {"warnings": ["The gate stack's results may be inaccurate because the permittivity varies by 1.5% near the middle of the film. Use a thicker film of one material.", "So high a permittivity rests on a soft mode, and is very sensitive to the lattice and the temperature."]}}, "with_frozen_ions": {"method": "r²SCAN+rVV10, on 5×5 k-points with 0.15 eV of Gaussian smearing. A charged sheet over the film draws in 3×10¹² electrons per cm², and the values come from a straight line through the potential's change in the film. The ions are frozen.", "program": "Our DFT code (PAW, 500 eV)", "known_error": "The permittivity was 5% too high on average, against 36 measured crystals. This inverse capacitance wasn't compared with measurements. A k-mesh twice as fine moved it by up to 0.3 m²/F on ten electrodes. VASP repeated it within 0.5 on five of the six stacks that had a value in both codes.", "warnings": ["Some of these results are doubtful; see the notes after them."], "errors_from_the_lines_bend_and_any_leak_alone": {"permittivity": 0.007, "inverse_capacitance_m2_per_F": 0.07}, "electronic_permittivity": 4.23, "inverse_interface_capacitance_m2_per_F": -2.0, "added_oxide_thickness_A": -0.7, "notes_on_the_results": {"warnings": ["The gate stack's results may be far off because 0.5% of the carriers leaked into the film. Try fewer carriers or a smaller smearing width. If the film atoms closest to the channel are conducting, move dielectric_boundary past them."]}}, "bulk_crystal": {"method": "The dielectric response of the film's bulk crystal in r²SCAN+rVV10, along the film's normal, at 0 K and in a fixed cell", "program": "our DFT code", "known_error": "Against measurements, the electronic value was 5% too high on average (41 crystals). The static one was a median of 5% off (43), but up to 60% too high where a mode is soft, and over three times too high in rutile.", "warnings": ["Some of these results are doubtful; see the notes after them."], "pressure_at_this_lattice_GPa": -0.7, "static_permittivity": 49.4, "electronic_permittivity": 4.23, "notes_on_the_results": {"warnings": ["The static dielectric tensor may be off by 0.2% because a polar mode is soft. Rerun with .accuracy('high') and without any SCF tolerance, then compare the two tensors."]}}, "structure": {"about": "As relaxed above. The first 70 atoms are the film's.", "cell_in_the_plane_A": [[5.572, 0.0], [0.0, 5.766]], "symbols": "Ca Ca O O O O Zr Zr O O Ca Ca O O O O Zr Zr O O Ca Ca O O O O Zr Zr O O Ca Ca O O O O Zr Zr O O Ca Ca O O O O Zr Zr O O Ca Ca O O O O Zr Zr O O Ca Ca O O O O Zr Zr O O Al Al Al Al Al Al Al Al Al Al Al Al Al Al Al Al Al Al Al Al", "positions_A": "2.93 0.35 42.33; 5.44 3.23 42.33; 3.33 2.57 42.51; 5.03 5.46 42.51; 1.05 1.76 41.00; 1.74 4.64 41.00; 0.02 0.01 40.58; 2.77 2.89 40.58; 4.54 3.95 40.15; 3.83 1.06 40.15; 2.85 5.45 38.53; 5.51 2.57 38.53; 2.19 3.12 38.54; 0.60 0.23 38.54; 3.89 1.15 37.02; 4.48 4.03 37.02; 2.79 2.87 36.55; 0.00 -0.01 36.55; 1.69 4.61 36.10; 1.10 1.73 36.10; 2.71 0.29 34.55; 0.08 3.17 34.55; 3.40 2.63 34.56; 4.97 5.51 34.56; 1.10 1.72 33.02; 1.69 4.60 33.02; 0.00 -0.01 32.56; 2.79 2.87 32.56; 4.48 4.02 32.10; 3.89 1.14 32.10; 2.87 5.45 30.56; 5.50 2.57 30.56; 2.18 3.12 30.56; 0.61 0.23 30.56; 3.89 1.14 29.03; 4.48 4.03 29.03; 2.79 2.87 28.57; 0.00 -0.01 28.57; 1.69 4.60 28.11; 1.10 1.72 28.11; 2.71 0.29 26.57; 0.08 3.17 26.57; 3.40 2.63 26.57; 4.97 5.51 26.57; 1.10 1.72 25.03; 1.69 4.60 25.03; 0.00 -0.01 24.58; 2.80 2.87 24.58; 4.49 4.02 24.12; 3.88 1.13 24.12; 2.85 5.46 22.57; 5.52 2.58 22.57; 2.20 3.11 22.58; 0.59 0.23 22.58; 3.87 1.13 21.02; 4.49 4.01 21.02; 2.79 2.88 20.59; 0.00 5.76 20.59; 1.71 4.63 20.19; 1.08 1.75 20.19; 2.74 0.27 18.63; 0.06 3.15 18.63; 3.39 2.65 18.57; 4.97 5.53 18.57; 1.23 1.58 17.29; 1.57 4.47 17.29; 0.10 0.01 16.62; 2.69 2.90 16.62; 4.36 4.12 16.14; 4.00 1.24 16.14; 4.18 1.32 6.00; 0.00 5.65 8.02; 4.19 1.33 10.07; -0.01 5.65 12.12; 4.09 1.28 14.29; 1.40 1.32 6.00; 2.79 5.65 8.02; 1.40 1.33 10.08; 2.82 5.66 12.15; 1.32 1.36 14.01; 4.18 4.21 6.00; 0.00 2.77 8.02; 4.18 4.22 10.07; 5.54 2.78 12.15; 4.27 4.17 14.29; 1.40 4.21 6.00; 2.79 2.77 8.02; 1.39 4.21 10.08; 2.80 2.77 12.12; 1.47 4.24 14.01"}, "run_times": ["structure search with the learned potential PET-MAD and D3 (90 atoms): 225 s on 16 vCPUs (AMD EPYC).", "r²SCAN+rVV10 relaxation of the stack in our DFT code (90 atoms): 179 s on 16 vCPUs (AMD EPYC).", "r²SCAN+rVV10 gating of the stack with frozen ions in our DFT code (90 atoms): 299 s on 16 vCPUs (AMD EPYC).", "r²SCAN+rVV10 gating of the stack with relaxed ions in our DFT code (90 atoms): 1,102 s on 16 vCPUs (AMD EPYC).", "r²SCAN+rVV10 dielectric response of the bulk crystal in our DFT code (20 atoms): 109 s on 16 vCPUs (AMD EPYC)."]}